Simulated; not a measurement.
{"material": "amorphous Ta₅₀Bi₃₀Ti₂₀ oxide", "nominal_atomic_percent": {"Bi": 9.68, "O": 67.74, "Ta": 16.13, "Ti": 6.45}, "how_its_cells_were_made": "The learned potential PET-MAD-S 1.6 cooled 6 melts of about 101 atoms (starting temperature 4400 to 4500 K) at 96 to 99 K/ps, with its pressure corrected to DFT's, to 45% of their starting temperature, and then to 300 K in a few ps. VASP, in r²SCAN+rVV10 without spin, then relaxed each glass's atoms and volume at 0 K. Springs kept the hot anions from pairing. So fast a quench leaves more disorder than a real glass has, and the composition may really crystallise or unmix.", "cell": "Number 6 of 6. One cell's values scatter about the glass's.", "atoms_in_the_cell": {"Bi": 10, "O": 69, "Ta": 16, "Ti": 7}, "structure": {"method": "A learned potential's quench, last relaxed in r²SCAN+rVV10 by our DFT code.", "cubic_cell_side_angstrom": 11.27, "positions_angstrom": {"Bi": [[9.15, 10.93, 2.39], [3.55, 8.67, 6.12], [6.67, 5.0, 6.07], [5.37, 7.85, 9.17], [5.34, 1.76, 7.56], [0.5, 9.65, 4.49], [10.68, 5.95, 0.77], [3.25, 11.05, 9.85], [5.61, 3.16, 2.65], [2.28, 2.94, 0.48]], "O": [[0.45, 8.18, 10.33], [2.28, 5.05, 0.8], [7.03, 8.13, 10.61], [6.87, 0.29, 6.74], [5.86, 1.38, 1.55], [5.8, 6.32, 1.1], [7.57, 10.44, 0.98], [9.84, 3.91, 1.23], [1.97, 7.22, 4.94], [11.0, 5.14, 7.33], [9.22, 6.05, 2.45], [0.87, 2.53, 1.98], [4.27, 8.13, 1.66], [9.42, 9.93, 9.55], [3.75, 11.0, 2.75], [3.34, 3.45, 9.6], [9.7, 4.17, 9.61], [0.05, 0.33, 3.61], [8.37, 5.28, 4.56], [5.46, 1.33, 4.25], [5.18, 4.02, 8.15], [1.67, 4.29, 4.36], [4.65, 4.04, 0.73], [4.52, 5.67, 10.07], [6.65, 6.38, 8.41], [0.7, 3.46, 10.56], [11.17, 10.8, 6.55], [7.09, 4.01, 9.94], [2.91, 7.48, 10.9], [1.74, 9.12, 2.62], [8.2, 9.44, 7.01], [4.72, 8.0, 4.45], [5.62, 8.68, 7.15], [9.43, 7.94, 0.64], [7.36, 7.87, 5.08], [6.72, 11.0, 9.44], [6.56, 2.78, 6.15], [1.86, 3.69, 7.53], [9.44, 6.99, 8.53], [8.32, 4.6, 7.36], [4.86, 10.42, 5.54], [5.34, 1.83, 10.25], [0.78, 7.8, 7.59], [0.52, 6.42, 2.59], [4.75, 10.52, 11.25], [7.24, 7.75, 2.55], [2.11, 10.47, 0.18], [3.59, 1.68, 6.27], [7.63, 2.68, 3.71], [7.41, 3.87, 1.57], [8.02, 1.74, 11.17], [9.53, 9.0, 3.34], [0.02, 2.14, 8.27], [3.65, 6.01, 2.71], [7.39, 10.69, 4.4], [5.92, 5.43, 3.81], [8.39, 5.76, 11.03], [3.65, 4.53, 6.2], [9.19, 1.36, 5.41], [0.65, 2.25, 5.71], [3.48, 6.79, 7.98], [9.11, 1.03, 8.01], [2.89, 9.22, 8.83], [1.61, 5.61, 9.16], [10.12, 7.28, 5.34], [10.56, 10.48, 0.91], [2.57, 1.94, 4.06], [10.3, 3.22, 3.74], [2.38, 10.45, 5.11]], "Ta": [[8.23, 10.74, 8.37], [5.49, 7.05, 3.06], [3.34, 4.85, 8.12], [1.96, 5.99, 3.63], [8.81, 7.36, 3.97], [6.46, 0.37, 0.11], [8.26, 5.55, 8.95], [3.84, 6.15, 0.61], [10.6, 1.22, 6.69], [3.78, 0.45, 4.56], [7.33, 1.21, 5.03], [3.13, 9.68, 1.6], [1.84, 7.58, 9.19], [0.21, 3.9, 8.82], [8.87, 4.11, 3.05], [5.22, 3.69, 10.21]], "Ti": [[0.6, 2.09, 3.64], [8.45, 3.47, 11.27], [7.57, 7.18, 0.66], [2.41, 3.17, 5.75], [6.72, 9.51, 5.88], [10.59, 6.84, 7.1], [10.3, 9.21, 10.98]]}}, "density": {"method": "The volume that VASP's r²SCAN+rVV10 gave after the learned potential's quench.", "known_error": "It was 4% from the measured density (root mean square) in 45 oxide glasses and dense films.", "g_per_cm3": 7.45}, "thermal_conductivity": {"method": "Calculated by the harmonic theory of Allen and Feldman, in r²SCAN+rVV10 without spin, by our plane-wave PAW DFT code. That relaxed the cell's atoms again at its volume, to 0.003 eV/Å, and found its force constants by perturbation theory, at 500 eV and Γ. They were interpolated to 4×4×4 wavevectors, with the long-ranged forces of the Born charges. A mode's diffusivity sums its couplings to the others by the heat flux, and we gave that sum's delta function a Gaussian's standard deviation of 1 meV, which is four spacings of the lower half of the modes. The modes have Bose–Einstein statistics, and the structure is frozen at every temperature. Anharmonicity, the long free paths of sound waves, any electrons' heat and a film's interfaces are left out.", "known_error": "It usually reads low, and it failed its check on films. For about 55 bulk oxide glasses at room temperature, it gave a median 0.8 of the measured value, and 0.65 to 1.1 for eight in ten. About a quarter of those were measured as diffusivities, which we multiplied by our own heat capacities. For 19 oxide and nitride films the median was 0.8 too, but that range was 0.5 to 1.6, and it predicted the changes between one laboratory's films no better than assuming none. In–Zn and In–Ga–Zn oxides read 0.45 to 0.75, and no oxide of Hf or Zr could be checked. Other temperatures are nearly unchecked, and the cold values can be much lower still, as Si₃N₄'s was at 100 K.", "at_300_k_w_per_m_k": 0.646, "along_x_y_and_z_at_300_k_w_per_m_k": [0.691, 0.592, 0.656], "by_temperature_w_per_m_k": {"100 K": 0.324, "150 K": 0.441, "200 K": 0.53, "250 K": 0.596, "300 K": 0.646, "400 K": 0.711, "500 K": 0.749, "600 K": 0.772}}, "dielectric_response": {"method": "Perturbation theory in r²SCAN+rVV10 by our DFT code, on a shifted 2×2×2 mesh, with the ions' part from the harmonic modes at Γ. One soft mode can dominate that part in a cell.", "known_error": "These weren't themselves checked against measurements. In 356 oxide cells both constants were a median 2% above those of a method in VASP, whose static constant erred by about 25% against measured oxides. That one was 1.6 to 1.8 times too high for five of nine films with much La or Zr, and only 0.4 to 0.6 of the four highest measured constants, those of Nb₂O₅, SrTa₂O₆, LaLuO₃ and a bismuth borate.", "electronic_dielectric_constant": 4.8, "static_dielectric_constant": 22.1, "mean_born_charges_e": {"Bi": 4.45, "O": -2.56, "Ta": 6.06, "Ti": 5.06}}, "run_times": ["r²SCAN+rVV10 relaxation, perturbation theory with a field and Allen–Feldman sums in our DFT code (102 atoms): 622 s on 16 vCPUs (AMD EPYC)."]}